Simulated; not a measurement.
{"formula": "BaMgZnSn2", "space_group": "I-4m2", "property": "electric field gradients and quadrupole couplings", "method": {"name": "r²SCAN", "program": "dft", "known_error": "In our tests on 74 crystals, 83 quadrupole couplings of various elements lay typically 10% from the measured ones, and within 25% four times in five, though small ones can be far off."}, "notes": ["The gradients are for atoms at rest. Vzz is the tensor's principal value of largest size. A coupling is the size of eQVzz/h, for the isotope's tabulated quadrupole moment Q (Stone, IAEA, INDC(NDS)-0833, 2021).", "Spin–orbit coupling is left out, which can move the gradients at and beside Sn. In our tests it moved some heavy elements' by next to nothing, and Bi's in Bi₂Se₃ by over half."], "caution": "Some of these results are doubtful; see the notes after them.", "values": {"sites": {"Ba": {"Vzz_1e21_V_per_m2": 5.02, "asymmetry": 0.0, "isotope": "137Ba", "quadrupole_coupling_size_MHz": 28.6, "highest_NQR_line_MHz": 14.3}, "Mg": {"Vzz_1e21_V_per_m2": -0.7, "asymmetry": 0.0, "isotope": "25Mg", "quadrupole_coupling_size_MHz": 3.37, "highest_NQR_line_MHz": 1.01}, "Zn": {"Vzz_1e21_V_per_m2": -1.19, "asymmetry": 0.0, "Vzz_axis": "along c", "isotope": "67Zn", "quadrupole_coupling_size_MHz": 3.52, "highest_NQR_line_MHz": 1.06}, "Sn": {"Vzz_1e21_V_per_m2": -17.6, "asymmetry": 0.76}}}, "structure": {"cell": {"a": 4.83, "c": 11.871}, "sites": [["Ba", "2a", 0, 0, 0], ["Mg", "2c", 0, 0.5, 0.25], ["Zn", "2d", 0, 0.5, 0.75], ["Sn", "4e", 0, 0, 0.3776]], "relaxed_in": "r²SCAN", "starting_structure": "a calculated one from the Alexandria database"}, "ground_state": {"method": "r²SCAN", "program": "dft", "energy_above_hull_meV_per_atom": 46, "magnetic_order": "none"}, "notes_on_the_results": {"notes": ["At Ba, Mg and Sn, a coarser mesh of k-points may change the gradient by up to a quarter, or by 0.04 × 10²¹ V/m² where it is small.", "The remaining notes are on the crystal's structure and ground state.", "The crystal lies 46 meV per atom above another structure of this formula, one from our own calculations in space group P4/nmm."]}, "run_times": {"this_property": ["r²SCAN single point with electric field gradients (5 atoms, 3,087 k-points): 16 s on 16 vCPUs (AMD EPYC).", "r²SCAN single point with electric field gradients (5 atoms, 1,600 k-points): 30 s on 4 vCPUs (AMD EPYC).", "Together these used 6.3 vCPU-minutes."]}}